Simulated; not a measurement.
{"property": "XPS core-level shifts at a defect", "host": "4H-SiC", "formula": "SiC", "space_group": "P6_3mc", "defect": "C on a site of Si next to vanadium (V, which isn't a vacancy) on a site of Si", "symbol": "C_Si–V_Si(+1)", "charge": 1, "series": ["Core-level shifts of V in 4H-SiC", "Core-level shifts of the host's atoms around a guest on a site of Si next to C on a site of Si in 4H-SiC"], "method": "Every value is calculated by DFT, and not measured, in the plane-wave PAW program VASP 6.6.1. The cell has 160 sites, on a lattice from r²SCAN in our DFT code, with one mean-value k-point, a cutoff of 410 eV and the PAW files C, Si_GW and V_sv. The start is the lowest state of this charge in an earlier search of many sites, shapes and spins, in r²SCAN and HSE06. Its relaxation is in the meta-GGA r²SCAN, as a closed shell. That state's bonds, charges and core levels are used to choose at most three atoms, within 5.5 Å of the defect. On that structure, r²SCAN, the screened hybrid HSE06 and the GGA PBEsol give each one's binding energy as the difference of two total energies (ΔSCF), without and with a whole core hole. Its electron leaves the cell, the valence electrons relax, and the atoms and the other core electrons are held. The hole has no spin, and there is no spin–orbit coupling. Such an energy holds a constant of the PAW file, so only its shift is given, from a reference in the same supercell. Our own code aligns each cell with the perfect one by its far atoms' core levels, and takes out the potential of a charged defect's images, as Kumagai and Oba's point charges (Phys. Rev. B 89, 195205) in the crystal's calculated static permittivity. Bader charges are from critic2, with the smooth valence density summed in the whole density's basins, so they can differ from all-electron ones. The warm-ups start from neutral atoms' density, which in a charged cell draws a harmless warning from VASP's mixer (BRMIX).", "definitions": "A positive shift is to a higher binding energy. It's that between two peaks of one sample, with one Fermi level, in the limit of few defects. A defect that moves the Fermi level also moves all the peaks together, which isn't counted. A charged defect's own potential is counted, with no screening by free carriers or by a nearby defect of the other sign. The initial-state part is from the Kohn–Sham core level in the ground state, and the screening part is the rest, which is negative where the electrons screen the hole better than at the reference. The final state is the one that an SCF with a closed shell reached, and there are no satellites, widths or intensities. Few atoms lie beside a dilute defect, so a shift doesn't show that its peak could be seen. A small v is a vacancy.", "lab_check": "This method missed its lab check, whose mark was a mean miss of 25%. On 36 shifts of a host's atom with one or two known bonds changed, r²SCAN's mean miss was 0.63 eV, or 56% of the measured shifts' mean size (59% in HSE06 and 52% in PBEsol). Of the 34 that were measured at 0.3 eV or more, it gave 33 the right sign and 1 almost no shift, but it gave the smaller shift of Si–H in silicon the wrong sign. All are lines of O, C, Si, Ge or As, so no metal's line was checked, and none was measured at a lone defect in a bulk crystal. They are of the same bond at a surface, at an interface or in a film, where its strain, screening and charge differ. Our shift was too large in 13 of the 14 where our defect was charged (mostly O–H), and too small in 15 of the 22 where it was neutral. On 6 shifts between two forms of a guest, mostly in heavily doped or implanted samples, r²SCAN's mean miss was 2.55 eV (89%), with every sign right. Most of that miss is from two shifts in SiO₂ between forms of opposite charge, which it made about 2.5 times too large.", "known_error": "In our tests in r²SCAN, a cell about twice as large moved 35 shifts at 16 charged defects by a mean 0.02 eV (1.5% of their mean size) and at most 0.08, and 12 shifts at 6 neutral ones by a mean 0.04 eV (6%) and at most 0.15, at a deep defect in silicon. A cutoff of 600 eV with harder PAW files for the light elements moved 20 shifts by a mean 0.01 eV (0.7%). Like atoms' core levels in the perfect cells differ by up to 0.04 eV, and mostly by under 0.01, so a shift of under 0.1 eV means little. Searching 61 defects again, with three times the random moves, found a lower state at 7 of their 183 stable charges (4%).", "notes": ["In our tests on a few gas molecules, the frozen core of this PAW file for Si made Si 2p shifts about 10% larger than all-electron ΔSCF's in PySCF with bonds to F or Cl, and about 20% with bonds to O."], "lines": [{"line": "V 2p", "atom": "V2", "which": "the defect's own V", "neighbours_in_r²SCAN": "4 C at 1.91 to 1.97 Å", "Bader_charge_in_r²SCAN_e": 1.61, "against": "the line of V_Si(+1) in the same crystal", "note": "With the hole the lowest empty level lies only 0.15 eV in r²SCAN and 0.10 eV in PBEsol above the highest filled one, at this k-point. So some charge may have fallen towards that hole, or another final state may lie close by, and this shift is less sure. With the hole in the reference the lowest empty level lies only 0.17 eV in PBEsol above the highest filled one, at this k-point. So some charge may have fallen towards that hole, or another final state may lie close by, and this shift is less sure.", "shift_eV": {"r²SCAN": -0.07, "HSE06": -0.08, "PBEsol": -0.07}, "agreement_between_methods": "The three methods agree that it's within 0.1 eV of zero. They span 0.01 eV.", "parts_in_r²SCAN_eV": {"initial_state": -0.05, "screening": -0.02}, "alignment_and_images_included_in_r²SCAN_eV": -0.08, "reference_sites_in_r²SCAN": [{"neighbours": "4 C at 1.91 to 1.92 Å", "Bader_charge_e": 1.62}]}, {"line": "C 1s", "atom": "C1", "which": "part of the defect itself, on no site of C's own or sharing one", "neighbours_in_r²SCAN": "4 C at 1.66 to 1.67 Å", "Bader_charge_in_r²SCAN_e": 0.1, "against": "the mean line of C's sites in the perfect crystal", "shift_eV": {"r²SCAN": 3.81, "HSE06": 3.89, "PBEsol": 3.63}, "agreement_between_methods": "The three methods agree on the sign. They span 0.26 eV, or 7% of their mean size.", "parts_in_r²SCAN_eV": {"initial_state": 4.01, "screening": -0.2}, "alignment_and_images_included_in_r²SCAN_eV": 0.26, "reference_sites_in_r²SCAN": [{"share": 0.5, "neighbours": "4 Si at 1.88 to 1.90 Å", "Bader_charge_e": -2.73, "shift_from_the_mean_eV": -0.03}, {"share": 0.5, "neighbours": "4 Si at 1.89 Å", "Bader_charge_e": -2.73, "shift_from_the_mean_eV": 0.03}]}, {"line": "Si 2p", "atom": "Si16", "which": "of the Si at and around the defect, the one with the largest initial-state shift, which is on or near a site of its own, 3.0 Å from the nearest part of the defect", "neighbours_in_r²SCAN": "4 C at 1.87 to 1.92 Å", "Bader_charge_in_r²SCAN_e": 2.7, "against": "the line of Si on the same kind of site in the perfect crystal", "shift_eV": {"r²SCAN": 0.47, "HSE06": 0.49, "PBEsol": 0.46}, "shift_from_the_mean_line_of_all_its_sites_eV": {"r²SCAN": 0.45, "HSE06": 0.47, "PBEsol": 0.44}, "agreement_between_methods": "The three methods agree on the sign. They span 0.03 eV, or 6% of their mean size.", "parts_in_r²SCAN_eV": {"initial_state": 0.53, "screening": -0.06}, "alignment_and_images_included_in_r²SCAN_eV": 0.26, "reference_sites_in_r²SCAN": [{"is_this_atom's": true, "share": 0.5, "neighbours": "4 C at 1.88 to 1.89 Å", "Bader_charge_e": 2.74, "shift_from_the_mean_eV": -0.02}, {"share": 0.5, "neighbours": "4 C at 1.89 to 1.90 Å", "Bader_charge_e": 2.73, "shift_from_the_mean_eV": 0.02}]}], "structure_in_r²SCAN": {"shape": "One C lies on a 4-fold site of Si, with 4 C at 1.66 to 1.67 Å. One V lies on a 4-fold site of Si, with 4 C at 1.91 to 1.97 Å. Those two atoms are 3.07 Å apart. The site of Si that holds C is of kind 1 of 2, which has 4 C at 1.88 to 1.89 Å in the perfect crystal. The site of Si that holds V is of kind 2 of 2, which has 4 C at 1.89 to 1.90 Å in the perfect crystal.", "largest_force_eV_per_Å": 0.02, "triplet_above_the_closed_shell_at_this_structure_and_k_point_eV": 1.43, "nearest_and_most_shifted_atoms": {"columns": "atom, x, y and z (Å from the defect's middle), Bader charge (e), and initial-state shift (eV; C 1s, Si 2p and V 2p) from its own site in the perfect crystal, or for one of the defect's own atoms from its reference", "rows": ["C1 0.761 0.439 -1.259 +0.10 +4.01", "V2 -0.760 -0.439 1.259 +1.61 -0.05", "C3 0.774 0.448 0.404 -1.65 +1.37", "C4 2.122 1.226 -1.800 -1.98 +1.11", "C5 -0.609 1.228 -1.797 -2.00 +1.18", "C6 0.758 -1.142 -1.798 -2.00 +1.18", "C7 -2.347 0.447 0.658 -2.32 +0.73", "C8 -0.789 -2.257 0.657 -2.32 +0.73", "C9 -0.783 -0.451 3.186 -2.33 +0.72", "Si10 2.256 1.303 -3.727 +2.71 +0.24", "Si11 3.778 0.420 -1.230 +2.72 +0.29", "Si12 2.253 3.064 -1.230 +2.72 +0.29", "Si13 -0.751 1.304 -3.728 +2.71 +0.28", "Si14 0.753 -1.303 -3.728 +2.71 +0.28", "Si15 -2.263 0.421 -1.248 +2.70 +0.53", "Si16 -0.770 -2.171 -1.250 +2.70 +0.53"]}, "references": {"V_Si(+1)": "One V lies on a 4-fold site of Si, with 4 C at 1.91 to 1.92 Å. The site of Si that holds V is of kind 2 of 2, which has 4 C at 1.89 to 1.90 Å in the perfect crystal."}, "primitive_cell_Å": ["3.0779 0.0000 0.0000", "-1.5390 2.6655 0.0000", "0.0000 0.0000 10.0772"], "supercell_matrix": [[0, 4, 0], [2, -1, -1], [-5, -2, 0]], "nearest_image_Å": 12.3}, "run_times": ["r²SCAN relaxation in VASP, with core levels and a triplet's single point, 2 runs (160 atoms): 508 to 549 s each on 16 vCPUs (AMD EPYC).", "r²SCAN relaxation of the perfect cell in VASP, with core levels and Bader charges (160 atoms): 369 s on 16 vCPUs (AMD EPYC).", "r²SCAN single point in VASP, and its Bader charges in critic2, 3 runs (160 atoms): 160 to 273 s each on 16 vCPUs (AMD EPYC, Intel Xeon).", "r²SCAN single points without a core hole and with each, in VASP, from a semilocal warm-up, 4 runs (160 atoms): 379 to 1,041 s each on 16 vCPUs (AMD EPYC, Intel Xeon).", "HSE06 single point without a core hole, in VASP, from a semilocal warm-up, 3 runs (160 atoms): 372 to 651 s each on 16 vCPUs (AMD EPYC).", "HSE06 single point with a core hole, in VASP, from a semilocal warm-up, 8 runs (160 atoms): 397 to 5,241 s each on 16 vCPUs (AMD EPYC, Intel Xeon).", "PBEsol single points without a core hole and with each, in VASP, from a semilocal warm-up, 4 runs (160 atoms): 191 to 599 s each on 16 vCPUs (AMD EPYC, Intel Xeon).", "PBEsol single point without a core hole, in VASP, from a semilocal warm-up (160 atoms): 72 s on 16 vCPUs (AMD EPYC)."]}